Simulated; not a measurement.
{"formula": "TiV3N4", "space_group": "Pm-3m", "property": "a calculation that gave no result", "of": {"calculation": "a slab", "settings": {"faces": 3, "most_electrons": 2100, "hybrid_electrons": 1200, "states": true, "thickness": 12, "hybrid": false}, "face": "(2 1 0)", "cut": "2 of 2"}, "method": {"name": "a slab, for the crystal as relaxed in r²SCAN", "program": "dft"}, "notes": ["The remaining notes are on the crystal's structure and ground state.", "r²SCAN can give a metal moments that are too large, or that the real one lacks, and can choose the wrong order."], "caution": "The crystal's structure or ground state is in some doubt; see the notes after the results.", "structure": {"cell": {"a": 4.18}, "sites": [["Ti", "1a", 0, 0, 0], ["V", "3c", 0, 0.5, 0.5], ["N", "1b", 0.5, 0.5, 0.5], ["N", "3d", 0.5, 0, 0]], "relaxed_in": "r²SCAN", "starting_structure": "an ordered model of a disordered alloy, made by putting other elements into a structure from the Materials Project or the Crystallography Open Database and relaxing it with the learned potential PET-OMat"}, "ground_state": {"method": "r²SCAN", "program": "dft", "energy_above_hull_meV_per_atom": 70, "magnetic_order": "antiferromagnetic"}, "notes_on_the_results": {"notes": ["The slab of (2 1 0) gave no values. A run needed more time or memory than it was given.", "The remaining notes are on the crystal's structure and ground state.", "In its magnetic order, a distortion strains the crystal by up to 0.5%, which is averaged out in the structure that is given."]}, "run_times": {"this_calculation": ["The learned potential PET-OMat, first guess at the structure, which DFT may not use (16 atoms): 11 s on 4 vCPUs (AMD EPYC).", "The learned potential PET-OMat, screening and relaxations of candidate slabs, 4 runs: from 41 s (at most 96 atoms, 1 face) to 94 s (at most 157 atoms, 2 faces) on 16 vCPUs (AMD EPYC), summing to 4.8 min.", "r²SCAN relaxation in a fixed cell, 3 runs (spin-polarised, cell with vacuum): from 3.0 min (48 atoms, 49 k-points, 7 steps) to 10 min (96 atoms, 20 k-points, 7 steps) on 16 vCPUs (AMD EPYC), summing to 17 min.", "r²SCAN single point, 5 runs (spin-polarised): from 54 s (16 atoms, 1,470 k-points) to 4.0 min (64 atoms, 70 k-points, cell with vacuum) on 16 vCPUs (AMD EPYC), summing to 10 min.", "r²SCAN single point (96 atoms, 42 k-points, spin-polarised, cell with vacuum): 6.0 min on 32 vCPUs (AMD EPYC).", "r²SCAN relaxation in a fixed cell, with its SCF unconverged, 2 runs (96 atoms, 20 k-points, spin-polarised, cell with vacuum): 89 min to 2.3 h each on 16 vCPUs (AMD EPYC).", "r²SCAN relaxation in a fixed cell, out of memory (96 atoms, 20 k-points, spin-polarised, cell with vacuum): 4 s on 32 vCPUs (AMD EPYC).", "Together these used 72 vCPU-hours."]}}